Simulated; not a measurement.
{"formula": "PbAc2Br8", "space_group": "C2/m", "property": "relaxed structure and formation energy", "method": {"name": "r²SCAN+rVV10", "program": "dft", "known_error": "On layered crystals in our tests, it missed measured formation enthalpies by 0.08 eV per atom and volumes by 1.9% on average."}, "notes": ["The values with spin–orbit coupling rest on a further run, with no atom moved. All the others leave it out. In our tests on four compounds of Pb, formation energies lay 0.12 eV per atom below measured enthalpies on average without the coupling, and 0.03 below with it.", "The hull is built from a list of measured and predicted phases of these elements, in the same method. Most of those were relaxed by a learned potential and then loosely by DFT, which in a few left the potential's cell as it was.", "Without spin–orbit coupling, which lowers free atoms of Tl, Pb, Bi and Po, the cohesive energy is too high.", "A label such as Br1 counts that element's sites, in the structure's order.", "The formation energy is relative to fcc Pb, fcc Ac and solid Br₂.", "Our list of phases has no other structure of this formula, so none was compared.", "Actinium has no stable isotope, so this crystal is radioactive.", "Without spin–orbit coupling, the gap in r²SCAN+rVV10 of a halide of Tl or Pb is typically about 10% too narrow.", "With spin–orbit coupling a gap in r²SCAN+rVV10 is usually too narrow, so it needn't be nearer the real one than the gap without."], "structure": {"cell": {"a": 21.584, "b": 4.477, "c": 7.769, "beta": 88.88}, "sites": [["Pb", "2a", 0, 0, 0], ["Ac", "4i", 0.3385, 0, 0.6748], ["Br", "4i", 0.1053, 0, 0.5429], ["Br", "4i", 0.1414, 0, 0.0334], ["Br", "4i", 0.2674, 0, 0.3114], ["Br", "4i", 0.4832, 0, 0.7454]], "relaxed_in": "r²SCAN+rVV10", "before_relaxation": {"source": "a calculated one from the Alexandria database", "space_group": "C2/m", "cell": {"a": 22.866, "b": 4.471, "c": 8.527, "beta": 95.78}, "sites": [["Pb", "2a", 0, 0, 0], ["Ac", "4i", 0.3413, 0, 0.6655], ["Br", "4i", 0.111, 0, 0.528], ["Br", "4i", 0.1348, 0, 0.0597], ["Br", "4i", 0.2599, 0, 0.3284], ["Br", "4i", 0.4822, 0, 0.7554]]}}, "values": {"formation_energy_eV_per_atom": -1.972, "energy_above_hull_meV_per_atom": 57, "cohesive_energy_eV_per_atom": 4.03, "band_gap_eV": 3.42, "gap_is_direct": false, "least_direct_gap_eV": 3.5, "density_g_per_cm3": 5.75, "volume_Å3_per_atom": 34.12, "magnetic_order": "none", "formation_energy_with_spin_orbit_eV_per_atom": -1.94, "band_gap_with_spin_orbit_eV": 2.91, "least_direct_gap_with_spin_orbit_eV": 2.94, "dimensions_of_bonding": 2, "is_polar": false, "nearest_neighbours_Å": {"Pb–Br": 3.01, "Ac–Br": 3.04}, "neighbours": {"Pb": "6 Br (4 at 3.01 and 2 at 3.07 Å) [PbBr₆ octahedron, angles 79 to 101°]", "Ac": "8 Br at 3.04 to 3.24 Å", "Br1": "2 Ac at 3.04 Å (95° apart)", "Br2": "1 Pb at 3.07 Å and 2 Ac at 3.22 Å", "Br3": "3 Ac (2 at 3.20 and 1 at 3.24 Å)", "Br4": "2 Pb at 3.01 Å and 1 Ac at 3.18 Å"}, "lowest_mixture_of_other_formulas": [{"formula": "AcBr3", "space_group": "P6_3/m", "share_of_atoms": 0.727, "formation_energy_eV_per_atom": -2.394, "structure_is_from": "the Materials Project"}, {"formula": "PbBr2", "space_group": "Pnma", "share_of_atoms": 0.273, "formation_energy_eV_per_atom": -1.055, "structure_is_from": "the Materials Project"}], "energy_above_that_mixture_meV_per_atom": 57}, "notes_on_the_results": {"notes": ["DFT reaches this structure both by itself and after a learned potential has taken the relaxation's first steps. No distortion of lower symmetry was looked for, except any that an order of spins or orbitals brings, so the crystal may be unstable against one.", "Through its 6 Br, Pb shares edges with 2 Pb and 4 Ac. Through its 8 Br, Ac shares faces with 2 Ac, and edges with 2 Pb and 2 Ac.", "The strongest bonds, judged by their lengths, form layers, and the shortest contact between those is Br–Br at 3.78 Å.", "No moments survive from a start with parallel spins.", "The band gap is indirect, from a point near k = (0, 0.49, 0) to Γ. The least direct gap lies at the zone-boundary point k = (1, 0, 0). Here k is in the reciprocal axes of the conventional cell."]}, "run_times": {"relaxation_and_ground_state": ["The learned potential PET-MAD, first guess at the structure, which DFT may not use (11 atoms): 13 s on 4 vCPUs (AMD EPYC).", "r²SCAN+rVV10 single point, 3 runs (11 atoms, 25 k-points): from 16 s to 47 s (spin-polarised) on 4 vCPUs (AMD EPYC), summing to 1.8 min.", "r²SCAN+rVV10 relaxation, 5 runs (11 atoms): from 26 s (25 k-points, 3 steps) to 2.4 min (25 k-points, 15 steps) on 16 vCPUs (Intel Xeon), summing to 5.8 min.", "r²SCAN+rVV10 single point with band energies (11 atoms, 25 k-points, bands at 63 k-points): 24 s on 16 vCPUs (Intel Xeon).", "r²SCAN+rVV10 single point with band energies (11 atoms, 25 k-points, bands at 27 k-points): 22 s on 4 vCPUs (AMD EPYC).", "r²SCAN+rVV10+SOC single point with band energies, 2 runs (11 atoms, 25 k-points): 1.8 min (bands at 12 k-points) and 14 min (with a search for the band edges over many further k-points) on 16 vCPUs (Intel Xeon).", "Together these used 6.0 vCPU-hours."]}}